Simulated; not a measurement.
{"series": "Be on C's site in diamond, at each charge, as a scatterer of heat", "what_changes": "the charge", "about": "These values are gathered from the members' own records, and the series may have further members that aren't given here. A pair of members is compared in the methods that have both. The methods disagree on it if two put it in opposite orders, each by more than any stated margin, and it's otherwise too close to tell if one is within that margin. Signs are counted likewise. A percentage is null where the mean size is within the margin. Agreement between methods doesn't show that they're right.", "quantities": [{"quantity": "the thermal resistivity that 1e20 defects per cm³ add at 300 K, in m K/kW", "methods_and_checks": ["Each value is from VASP's force constants in that method, our T-matrix for one defect, and phono3py's Boltzmann equation, with our own sum over the three lowest branches. HSE06 and PBEsol take part of their force constants from r²SCAN, so the three aren't independent. Scattering by free carriers is left out, and for dopants that give them the measured added resistivity is typically four times r²SCAN's. For other impurities r²SCAN's is typically off by a factor of 1.6, either way. Both missed our pass mark of 1.5. Defects nearly always lower the conductivity, so the tally of signs says little here."], "members": [{"member": "a charge of +1", "r²SCAN": 0.781, "HSE06": 0.698, "PBEsol": 0.764}, {"member": "a charge of −2", "r²SCAN": 0.347, "HSE06": 0.313, "PBEsol": 0.353}], "agreement": {"all methods": {"on_each_member's_sign": {"agree": 2, "disagree": 0}, "on_each_pair's_order": {"agree": 1, "disagree": 0}}, "HSE06 against r²SCAN": {"on_each_member's_sign": {"agree": 2, "disagree": 0}, "on_each_pair's_order": {"agree": 1, "disagree": 0}, "mean_difference": -0.0585, "mean_absolute_difference_as_percent_of_the_mean_size": 10.4, "mean_absolute_difference_in_changes_between_members_as_percent_of_their_mean_size": 11.3}, "PBEsol against r²SCAN": {"on_each_member's_sign": {"agree": 2, "disagree": 0}, "on_each_pair's_order": {"agree": 1, "disagree": 0}, "mean_difference": -0.0055, "mean_absolute_difference_as_percent_of_the_mean_size": 2.0, "mean_absolute_difference_in_changes_between_members_as_percent_of_their_mean_size": 5.3}}}, {"quantity": "the fall in the conductivity, as a mean over directions, at 300 K with 1e20 defects per cm³, in per cent", "methods_and_checks": ["Each value is from VASP's force constants in that method, our T-matrix for one defect, and phono3py's Boltzmann equation, with our own sum over the three lowest branches. HSE06 and PBEsol take part of their force constants from r²SCAN, so the three aren't independent. Scattering by free carriers is left out, and for dopants that give them the measured added resistivity is typically four times r²SCAN's. For other impurities r²SCAN's is typically off by a factor of 1.6, either way. Both missed our pass mark of 1.5. Defects nearly always lower the conductivity, so the tally of signs says little here."], "members": [{"member": "a charge of +1", "r²SCAN": 63.8, "HSE06": 63.7, "PBEsol": 62.9}, {"member": "a charge of −2", "r²SCAN": 43.9, "HSE06": 44.0, "PBEsol": 44.0}], "agreement": {"margin": 1.0, "all methods": {"on_each_member's_sign": {"agree": 2, "disagree": 0}, "on_each_pair's_order": {"agree": 1, "disagree": 0}}, "HSE06 against r²SCAN": {"on_each_member's_sign": {"agree": 2, "disagree": 0}, "on_each_pair's_order": {"agree": 1, "disagree": 0}, "mean_difference": 0.0, "mean_absolute_difference_as_percent_of_the_mean_size": 0.2, "mean_absolute_difference_in_changes_between_members_as_percent_of_their_mean_size": 1.0}, "PBEsol against r²SCAN": {"on_each_member's_sign": {"agree": 2, "disagree": 0}, "on_each_pair's_order": {"agree": 1, "disagree": 0}, "mean_difference": -0.4, "mean_absolute_difference_as_percent_of_the_mean_size": 0.9, "mean_absolute_difference_in_changes_between_members_as_percent_of_their_mean_size": 5.0}}}, {"quantity": "the guest's mean stiffness against being moved alone, as a change in per cent from that of the atom that it replaces", "methods_and_checks": ["Each value is from VASP's force constants in that method, our T-matrix for one defect, and phono3py's Boltzmann equation, with our own sum over the three lowest branches. HSE06 and PBEsol take part of their force constants from r²SCAN, so the three aren't independent. Scattering by free carriers is left out, and for dopants that give them the measured added resistivity is typically four times r²SCAN's. For other impurities r²SCAN's is typically off by a factor of 1.6, either way. Both missed our pass mark of 1.5."], "members": [{"member": "a charge of +1", "r²SCAN": -61.0, "HSE06": -61.0, "PBEsol": -58.0}, {"member": "a charge of −2", "r²SCAN": -32.0, "HSE06": -32.0, "PBEsol": -30.0}], "agreement": {"margin": 2.0, "all methods": {"on_each_member's_sign": {"agree": 2, "disagree": 0}, "on_each_pair's_order": {"agree": 1, "disagree": 0}}, "HSE06 against r²SCAN": {"on_each_member's_sign": {"agree": 2, "disagree": 0}, "on_each_pair's_order": {"agree": 1, "disagree": 0}, "mean_difference": 0.0, "mean_absolute_difference_as_percent_of_the_mean_size": 0.0, "mean_absolute_difference_in_changes_between_members_as_percent_of_their_mean_size": 0.0}, "PBEsol against r²SCAN": {"on_each_member's_sign": {"agree": 2, "disagree": 0}, "on_each_pair's_order": {"agree": 1, "disagree": 0}, "mean_difference": 2.5, "mean_absolute_difference_as_percent_of_the_mean_size": 5.4, "mean_absolute_difference_in_changes_between_members_as_percent_of_their_mean_size": 3.4}}}]}